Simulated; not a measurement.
{"formula": "BaMnF5", "space_group": "P2_12_12_1", "property": "phonon spectrum", "method": {"name": "harmonic phonons by finite displacements in r²SCAN+U", "program": "The DFT code for the forces and phonopy 4.13 for the interpolation, with our own scripts for the force constants and sums", "known_error": "In our tests of r²SCAN on magnetic insulators, mostly with a U, the highest optical frequency at Γ, without any longitudinal shift, was typically 1% from the measured one and at worst 35% (17 crystals), and the entropy, which lacks the spins' part, up to 22% too low (4)."}, "notes": ["The force constants are from frozen waves at 10 distinct wavevectors, on a superlattice that is at least 15 Å across.", "The LO–TO splitting is from Born charges and ε∞ found by perturbation theory with PBEsol+U, on the crystal as relaxed in PBEsol+U, with a U of 3.9 eV on Mn, so the longitudinal modes and the highest frequency are less sure than the rest.", "The optical frequencies at Γ are without the shift of the longitudinal modes.", "The sums over the modes are given whether or not the crystal survives to each temperature, and leave out anharmonicity, thermal expansion and the spins' part.", "An instability between the calculated wavevectors could be missed, as could a weak one to a uniform strain.", "The Debye temperature is that of a Debye spectrum with the same mean frequency, and can lie far from the usual one, which rests on the sound waves.", "The dispersion's lines are in the reciprocal axes of the conventional cell, and run from Γ up to the wave that doubles the primitive cell. A point with * is interpolated, which is least sure for the lowest branches, and can make a real mode imaginary. At ζ = 0 the longitudinal modes have their shift for that direction.", "Wavevectors q are in the reciprocal axes of the conventional cell.", "The remaining notes are on the crystal's structure and ground state.", "In our tests on five chlorides and bromides, the gap in r²SCAN with a U was up to 1.5 eV too narrow. We have tested no fluoride, whose gap may be several eV too narrow.", "r²SCAN+U can choose the wrong magnetic order, or give one to a crystal that really has none."], "caution": "The crystal's structure or ground state is in some doubt; see the notes after the results.", "values": {"has_imaginary_modes": false, "highest_frequency_cm-1": 655, "optical_frequencies_at_gamma_cm-1": [33, 46, 50, 60, 60, 79, 81, 88, 92, 92, 99, 103, 106, 107, 107, 109, 110, 112, 118, 120, 122, 125, 125, 129, 133, 148, 158, 160, 163, 165, 168, 174, 174, 199, 206, 213, 214, 217, 222, 228, 230, 236, 244, 246, 254, 257, 261, 262, 264, 275, 283, 284, 290, 302, 305, 306, 310, 318, 325, 329, 333, 356, 359, 370, 378, 382, 383, 392, 395, 511, 512, 530, 542, 566, 571, 578, 580, 590, 599, 600, 642], "highest_longitudinal_frequency_at_gamma_cm-1": 655, "frequencies_at_zone_boundary_cm-1": {"q = (0, 0, 1/2)": [21, 21, 27, 27, 55, 55, 57, 57, 73, 73, 86, 86, 97, 97, 101, 101, 108, 108, 110, 110, 116, 116, 123, 123, 131, 131, 135, 135, 160, 160, 167, 167, 169, 169, 172, 172, 203, 203, 214, 214, 220, 220, 228, 228, 240, 240, 250, 250, 260, 260, 265, 265, 279, 279, 299, 299, 304, 304, 309, 309, 327, 327, 332, 332, 358, 358, 379, 379, 383, 383, 393, 393, 511, 511, 539, 539, 569, 569, 580, 580, 599, 599, 642, 642], "q = (1/2, 1/2, 0)": [48, 48, 58, 58, 66, 66, 79, 79, 84, 84, 92, 92, 101, 101, 102, 102, 114, 114, 118, 118, 125, 125, 132, 132, 141, 141, 141, 141, 153, 153, 154, 154, 163, 163, 170, 170, 196, 196, 198, 198, 210, 210, 211, 211, 238, 238, 240, 240, 268, 268, 271, 271, 283, 283, 283, 283, 305, 305, 309, 309, 332, 332, 333, 333, 360, 360, 365, 365, 405, 405, 412, 412, 522, 522, 526, 526, 577, 577, 582, 582, 592, 592, 600, 600], "q = (1/2, 1/2, 1/2)": [52, 52, 52, 52, 77, 77, 77, 77, 83, 83, 83, 83, 102, 102, 102, 102, 117, 117, 117, 117, 128, 128, 128, 128, 140, 140, 140, 140, 154, 154, 154, 154, 167, 167, 167, 167, 197, 197, 197, 197, 211, 211, 211, 211, 239, 239, 239, 239, 269, 269, 269, 269, 283, 283, 283, 283, 307, 307, 307, 307, 332, 332, 332, 332, 362, 362, 362, 362, 409, 409, 409, 409, 524, 524, 524, 524, 579, 579, 579, 579, 597, 597, 597, 597], "q = (0, 1/2, 1/2)": [57, 57, 63, 63, 66, 66, 69, 69, 79, 79, 80, 80, 101, 101, 107, 107, 116, 116, 116, 116, 127, 127, 129, 129, 135, 135, 140, 140, 160, 160, 163, 163, 165, 165, 174, 174, 200, 200, 204, 204, 222, 222, 226, 226, 238, 238, 248, 248, 257, 257, 267, 267, 288, 288, 291, 291, 304, 304, 308, 308, 315, 315, 330, 330, 364, 364, 375, 375, 398, 398, 402, 402, 516, 516, 534, 534, 573, 573, 575, 575, 589, 589, 630, 630], "q = (1/2, 0, 0)": [58, 58, 71, 71, 73, 73, 77, 77, 82, 82, 88, 88, 93, 93, 103, 103, 108, 108, 111, 111, 117, 117, 125, 125, 134, 134, 141, 141, 143, 143, 149, 149, 160, 160, 168, 168, 207, 207, 210, 210, 213, 213, 217, 217, 234, 234, 240, 240, 268, 268, 277, 277, 286, 286, 289, 289, 302, 302, 303, 303, 319, 319, 323, 323, 368, 368, 371, 371, 396, 396, 412, 412, 523, 523, 528, 528, 579, 579, 585, 585, 595, 595, 606, 606], "q = (0, 1/2, 0)": [62, 62, 63, 63, 65, 65, 71, 71, 74, 74, 82, 82, 96, 96, 105, 105, 116, 116, 118, 118, 128, 128, 131, 131, 134, 134, 144, 144, 158, 158, 162, 162, 165, 165, 174, 174, 198, 198, 207, 207, 220, 220, 227, 227, 239, 239, 248, 248, 257, 257, 269, 269, 284, 284, 291, 291, 303, 303, 310, 310, 316, 316, 330, 330, 362, 362, 378, 378, 395, 395, 404, 404, 515, 515, 535, 535, 569, 569, 581, 581, 587, 587, 630, 630], "q = (1/2, 0, 1/2)": [64, 64, 64, 64, 76, 76, 78, 78, 82, 82, 89, 89, 90, 90, 104, 104, 108, 108, 111, 111, 115, 115, 127, 127, 135, 135, 136, 136, 144, 144, 152, 152, 160, 160, 168, 168, 208, 208, 210, 210, 213, 213, 218, 218, 235, 235, 239, 239, 271, 271, 275, 275, 287, 287, 287, 287, 302, 302, 303, 303, 319, 319, 323, 323, 368, 368, 371, 371, 397, 397, 412, 412, 523, 523, 528, 528, 578, 578, 585, 585, 596, 596, 606, 606]}, "dispersion_cm-1": {"(ζ, 0, 0)": {"ζ = 0": [0, 0, 0, 33, 46, 50, 60, 60, 79, 81, 92, 92, 96, 102, 103, 106, 107, 109, 110, 112, 114, 118, 120, 122, 125, 129, 133, 138, 148, 158, 160, 165, 168, 172, 174, 174, 199, 206, 213, 214, 217, 222, 228, 230, 236, 246, 254, 257, 259, 261, 262, 271, 275, 284, 290, 291, 302, 305, 306, 310, 318, 325, 332, 333, 356, 359, 370, 382, 383, 392, 392, 396, 511, 525, 530, 542, 566, 571, 578, 590, 599, 600, 622, 642], "ζ = 1/4*": [32, 44, 50, 57, 58, 62, 66, 74, 78, 83, 90, 94, 96, 100, 103, 104, 105, 110, 110, 114, 119, 120, 120, 123, 124, 125, 132, 138, 151, 153, 158, 161, 163, 166, 169, 174, 204, 207, 210, 212, 214, 218, 223, 229, 232, 236, 244, 251, 258, 270, 273, 274, 281, 282, 288, 297, 300, 302, 305, 307, 318, 323, 325, 327, 360, 361, 372, 381, 389, 392, 403, 406, 516, 524, 527, 535, 577, 580, 583, 586, 591, 599, 616, 618], "ζ = 1/2": [58, 58, 71, 71, 73, 73, 77, 77, 82, 82, 88, 88, 93, 93, 103, 103, 108, 108, 111, 111, 117, 117, 125, 125, 134, 134, 141, 141, 143, 143, 149, 149, 160, 160, 168, 168, 207, 207, 210, 210, 213, 213, 217, 217, 234, 234, 240, 240, 268, 268, 277, 277, 286, 286, 289, 289, 302, 302, 303, 303, 319, 319, 323, 323, 368, 368, 371, 371, 396, 396, 412, 412, 523, 523, 528, 528, 579, 579, 585, 585, 595, 595, 606, 606]}, "(0, ζ, 0)": {"ζ = 0": [0, 0, 0, 33, 46, 50, 60, 60, 79, 81, 88, 92, 92, 99, 103, 107, 107, 109, 110, 112, 118, 120, 122, 123, 125, 129, 133, 141, 148, 158, 163, 165, 167, 174, 174, 174, 199, 210, 213, 214, 217, 222, 230, 234, 236, 244, 247, 254, 257, 261, 262, 264, 275, 283, 284, 293, 302, 306, 310, 312, 318, 325, 329, 333, 356, 370, 375, 378, 383, 392, 395, 407, 511, 512, 530, 542, 571, 578, 580, 590, 594, 599, 600, 655], "ζ = 1/4*": [32, 37, 46, 50, 57, 58, 64, 67, 80, 81, 89, 91, 93, 100, 101, 105, 107, 110, 113, 113, 116, 122, 126, 133, 135, 136, 139, 144, 154, 156, 161, 164, 164, 172, 173, 174, 196, 206, 208, 214, 217, 223, 228, 229, 235, 243, 248, 255, 255, 261, 264, 266, 281, 281, 287, 292, 301, 305, 310, 311, 317, 321, 328, 330, 360, 362, 376, 378, 392, 395, 403, 403, 513, 513, 531, 540, 568, 577, 580, 583, 588, 593, 615, 645], "ζ = 1/2": [62, 62, 63, 63, 65, 65, 71, 71, 74, 74, 82, 82, 96, 96, 105, 105, 116, 116, 118, 118, 128, 128, 131, 131, 134, 134, 144, 144, 158, 158, 162, 162, 165, 165, 174, 174, 198, 198, 207, 207, 220, 220, 227, 227, 239, 239, 248, 248, 257, 257, 269, 269, 284, 284, 291, 291, 303, 303, 310, 310, 316, 316, 330, 330, 362, 362, 378, 378, 395, 395, 404, 404, 515, 515, 535, 535, 569, 569, 581, 581, 587, 587, 630, 630]}, "(0, 0, ζ)": {"ζ = 0": [0, 0, 0, 33, 46, 50, 60, 60, 79, 81, 88, 92, 92, 99, 103, 106, 107, 108, 109, 110, 116, 118, 122, 125, 125, 129, 129, 137, 158, 160, 163, 165, 168, 173, 174, 176, 200, 206, 213, 214, 217, 222, 228, 230, 237, 244, 246, 254, 257, 262, 264, 267, 275, 283, 290, 302, 305, 305, 306, 318, 318, 329, 331, 333, 356, 359, 378, 380, 382, 383, 392, 395, 511, 512, 536, 542, 566, 573, 578, 580, 599, 600, 639, 642], "ζ = 1/4*": [11, 14, 29, 29, 39, 53, 58, 65, 78, 79, 81, 92, 94, 96, 102, 106, 107, 108, 109, 110, 115, 117, 123, 123, 130, 130, 132, 137, 157, 163, 164, 165, 169, 171, 172, 175, 201, 205, 213, 214, 218, 222, 228, 229, 238, 242, 248, 253, 258, 261, 264, 266, 276, 282, 293, 302, 304, 304, 307, 312, 324, 329, 331, 332, 357, 359, 378, 380, 382, 383, 393, 394, 511, 512, 537, 541, 567, 571, 579, 580, 599, 599, 640, 642], "ζ = 1/2": [21, 21, 27, 27, 55, 55, 57, 57, 73, 73, 86, 86, 97, 97, 101, 101, 108, 108, 110, 110, 116, 116, 123, 123, 131, 131, 135, 135, 160, 160, 167, 167, 169, 169, 172, 172, 203, 203, 214, 214, 220, 220, 228, 228, 240, 240, 250, 250, 260, 260, 265, 265, 279, 279, 299, 299, 304, 304, 309, 309, 327, 327, 332, 332, 358, 358, 379, 379, 383, 383, 393, 393, 511, 511, 539, 539, 569, 569, 580, 580, 599, 599, 642, 642]}}, "density_of_states": {"bin_width_cm-1": 40, "percent_of_modes": [1, 9, 15, 12, 7, 11, 7, 10, 4, 6, 3, 0, 2, 3, 7, 2, 0]}, "mean_frequency_cm-1": 254, "mean_frequency_by_element_cm-1": {"Ba": 92, "Mn": 308, "F": 275}, "debye_temperature_of_the_mean_frequency_K": 487, "widest_gap_cm-1": 96, "branch_groups": [{"branches": 36, "range_cm-1": [0, 176], "kinetic_energy_percent": {"F": 55, "Ba": 33, "Mn": 13}}, {"branches": 28, "range_cm-1": [196, 335], "kinetic_energy_percent": {"F": 87, "Mn": 12}}, {"branches": 8, "range_cm-1": [356, 415], "kinetic_energy_percent": {"F": 90}}, {"branches": 4, "range_cm-1": [511, 542], "kinetic_energy_percent": {"F": 93}}, {"branches": 8, "range_cm-1": [566, 655], "kinetic_energy_percent": {"F": 61, "Mn": 39}}], "zero_point_energy_meV_per_atom": 47.2, "vibrational_free_energy_meV_per_atom": {"50 K": 47, "100 K": 44, "200 K": 29, "298 K": 5, "600 K": -108, "1000 K": -315}, "vibrational_entropy_J_per_K_mol_atoms": {"50 K": 2.8, "100 K": 8.7, "200 K": 19.3, "298 K": 27.3, "600 K": 43.3, "1000 K": 55.8}, "isochoric_heat_capacity_J_per_K_mol_atoms": {"50 K": 5.4, "100 K": 11.8, "200 K": 18.6, "298 K": 21.4, "600 K": 23.9, "1000 K": 24.6}, "isochoric_specific_heat_at_298_K_J_per_g_K": 0.522, "mean_on_site_force_constant_N_per_m": {"Ba": 84, "Mn": 430, "F": 109}, "rms_displacement_along_one_axis_at_298_K_Å": {"Ba": 0.105, "Mn": 0.094, "F": 0.128}, "rms_displacement_along_one_axis_at_0_K_Å": {"Ba": 0.04, "Mn": 0.042, "F": 0.067}, "rms_displacement_by_axis_at_298_K_Å": {"Ba": {"a": 0.114, "b": 0.104, "c": 0.097}, "Mn": {"a": 0.102, "b": 0.093, "c": 0.086}, "F": {"a": 0.134, "b": 0.126, "c": 0.122}}}, "structure": {"cell": {"a": 4.836, "b": 5.82, "c": 14.148}, "sites": [["Ba", "4a", 0.2362, 0.1301, 0.1617], ["Mn", "4a", 0.1568, 0.114, 0.4159], ["F", "4a", -0.0012, 0.8857, 0.4874], ["F", "4a", 0.0533, 0.8755, 0.003], ["F", "4a", 0.1463, 0.615, 0.1651], ["F", "4a", 0.1942, 0.1293, 0.8226], ["F", "4a", 0.2047, 0.6465, 0.8416]], "relaxed_in": "r²SCAN+U (U = 1.7 eV on Mn)", "starting_structure": "a measured one from the Crystallography Open Database"}, "ground_state": {"method": "r²SCAN+U", "program": "dft", "energy_above_hull_meV_per_atom": 0, "magnetic_order": "ferromagnetic", "kind_of_order_is_decided_in_this_method": false}, "notes_on_the_results": {"notes": ["The zone's boundary is listed only where a wave doubles the cell. The softest mode there has 47% of its kinetic energy on Ba, 33% on F and 20% on Mn, and moves the atoms mostly along a.", "The forces are those of its calculated ferromagnetic order at 0 K.", "The remaining notes are on the crystal's structure and ground state.", "The magnetic order is undecided, since the lowest states are too close to rank with confidence.", "The gap depends on the order: in r²SCAN+U and on the same k-points, another state, with opposed spins and no net moment, has a gap that is 0.11 eV wider."]}, "run_times": {"this_property": ["r²SCAN+U single point, 192 runs (spin-polarised): from 31 s (28 atoms, 64 k-points) to 2.6 min (56 atoms, 32 k-points) on 16 vCPUs, summing to 4.4 h.", "r²SCAN+U single point, 84 runs (112 atoms, 16 k-points, spin-polarised): 99 s to 9.7 min each on 16 vCPUs, summing to 6.5 h.", "PBEsol+U single point, 2 runs (28 atoms, 24 k-points, spin-polarised): 37 s each on 4 vCPUs (AMD EPYC).", "PBEsol+U single point (28 atoms, 100 k-points, spin-polarised): 36 s on 16 vCPUs (AMD EPYC).", "PBEsol+U search for the lowest filling of the orbitals (28 atoms, 9 k-points, spin-polarised, light settings): 25 s on 4 vCPUs (AMD EPYC).", "PBEsol+U relaxation (28 atoms, 24 k-points, spin-polarised, 7 steps): 34 s on 16 vCPUs (AMD EPYC).", "PBEsol+U single point with band energies, 2 runs (28 atoms, 100 k-points, spin-polarised): 43 s (bands at 11 k-points) and 63 s (bands at 49 k-points) on 16 vCPUs (AMD EPYC).", "PBEsol+U DFPT permittivity and Born charges with their ground state (28 atoms, 40 k-points, 160-point k-mesh for the field's response in a reduced basis, spin-polarised): 8.0 min on 16 vCPUs (AMD EPYC).", "phonopy, phonon spectrum and thermal properties from given force constants (28 atoms): 5 s on 4 vCPUs (AMD EPYC).", "phonopy, phonon density of states from given force constants (28 atoms): 3 s on 4 vCPUs (AMD EPYC).", "phonopy, phonon dispersion from given force constants (28 atoms): 2 s on 4 vCPUs (AMD EPYC).", "Together these used 178 vCPU-hours."]}}